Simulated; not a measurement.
{"formula": "Mn4Sb3", "space_group": "C2/m", "property": "Mössbauer parameters", "of": {"nucleus": "121Sb"}, "method": {"name": "r²SCAN", "program": "dft", "known_error": "In our tests its isomer shifts missed 16 measured ones by 0.5 mm/s on average, and its quadrupole couplings missed 83 measured ones of various elements, three of them Sb's, by 10% in the median."}, "notes": ["The parameters are for atoms at rest. Velocities are for the γ ray of 37.13 keV. The coupling is eQVzz, for the ground level's tabulated quadrupole moment Q of −543 mb (Stone, IAEA, INDC(NDS)-0833, 2021). A site's number counts its element's sites in the structure's order.", "The hyperfine field rests on the calculated magnetic order, leaves out its orbital and dipolar parts, and isn't given as a value. At Sb in Pd₂MnSb it was 15% too large (Phys. Rev. C 13, OSTI 7362589).", "The isomer shift is against InSb, from the density at the nucleus by a straight line that is fitted to the measured shifts of 16 sites. In our tests that line put InSb itself at +0.47 mm/s, and not at zero. How well it ranks similar crystals hasn't been tested.", "Spin–orbit coupling is left out, which can move the gradients at and beside Sb. In our tests it moved some heavy elements' by next to nothing, and Bi's in Bi₂Se₃ by over half.", "The gradients are those of the magnetic state, whose order, uneven filling of the orbitals or slight distortion can give a site a gradient or an asymmetry that the structure's symmetry forbids.", "A range runs over a site's atoms, which the magnetic state makes differ.", "The remaining notes are on the crystal's structure and ground state.", "r²SCAN can give a metal moments that are too large, or that the real one lacks, and can choose the wrong order.", "r²SCAN's large moments on Mn made several metals' volumes over 5% too large in our tests."], "caution": "The crystal's structure or ground state is in some doubt; see the notes after the results.", "values": {"sites": {"Sb1": {"isomer_shift_mm_per_s": {"from": 0.17, "to": 0.48}, "quadrupole_coupling_mm_per_s": {"from": -2.41, "to": 3.82}, "Vzz_1e21_V_per_m2": {"from": -8.71, "to": 5.5}, "asymmetry": {"from": 0.04, "to": 0.67}, "contact_hyperfine_field_T": null}, "Sb2": {"isomer_shift_mm_per_s": {"from": 0.67, "to": 0.78}, "quadrupole_coupling_mm_per_s": {"from": -3.84, "to": -3.08}, "Vzz_1e21_V_per_m2": {"from": 7.03, "to": 8.75}, "asymmetry": {"from": 0.58, "to": 0.77}, "contact_hyperfine_field_T": null}, "Sb3": {"isomer_shift_mm_per_s": {"from": 0.24, "to": 0.45}, "quadrupole_coupling_mm_per_s": {"from": -3.88, "to": 3.49}, "Vzz_1e21_V_per_m2": {"from": -7.95, "to": 8.84}, "asymmetry": {"from": 0.08, "to": 0.28}, "contact_hyperfine_field_T": null}}, "mean_isomer_shift_mm_per_s": 0.47}, "structure": {"cell": {"a": 14.023, "b": 4.031, "c": 10.669, "beta": 105.49}, "sites": [["Mn", "2a", 0, 0, 0], ["Mn", "2c", 0, 0, 0.5], ["Mn", "4i", 0.2168, 0, 0.1507], ["Mn", "4i", 0.3574, 0, 0.5401], ["Mn", "4i", 0.4279, 0, 0.297], ["Sb", "4i", 0.0607, 0, 0.276], ["Sb", "4i", 0.2021, 0, 0.6559], ["Sb", "4i", 0.3698, 0, 0.0277]], "relaxed_in": "r²SCAN", "starting_structure": "a guess, made by putting other elements into another crystal's structure, and relaxing or resizing it with learned potentials"}, "ground_state": {"method": "r²SCAN", "program": "dft", "energy_above_hull_meV_per_atom": 36, "magnetic_order": "ferrimagnetic"}, "notes_on_the_results": {"notes": ["At Sb1 the calculation gives a contact hyperfine field of +2.4 to +32.0 T, counted as positive along the crystal's net spin moment.", "At Sb2 the calculation gives a contact hyperfine field of −1.8 to +27.2 T, counted as positive along the crystal's net spin moment.", "At Sb3 the calculation gives a contact hyperfine field of +8.7 to +29.2 T, counted as positive along the crystal's net spin moment.", "By Löwdin's projections, Sb1's valence shell holds 1.76 s and 3.94 p electrons, of which the p orbital along the axis of Vzz holds 1.38 electrons, and the two across it 1.28 each on average; Sb2's valence shell holds 1.75 s and 4.16 p electrons, of which the p orbital along the axis of Vzz holds 1.34 electrons, and the two across it 1.41 each on average; Sb3's valence shell holds 1.76 s and 4.02 p electrons, of which the p orbital along the axis of Vzz holds 1.28 electrons, and the two across it 1.37 each on average. These counts move charge from anions to cations, so they compare only between sites with like neighbours, and to about 0.03 electron. In our tests an imbalance of under 0.2 electron followed the gradient poorly. In a few test crystals an s electron was worth about −19 mm/s of shift, and a p electron +1.", "The remaining notes are on the crystal's structure and ground state.", "In its magnetic order, a distortion shifts atoms by up to 0.06 Å, which is averaged out in the structure that is given."]}, "run_times": {"this_property": ["r²SCAN single point with electric field gradients, 2 runs (14 atoms, spin-polarised): 5.3 min (400 k-points) and 9.2 min (750 k-points) on 16 vCPUs (Intel Xeon).", "r²SCAN single point (14 atoms, 400 k-points, spin-polarised): 4.0 min on 16 vCPUs (Intel Xeon).", "Together these used 4.9 vCPU-hours."]}}